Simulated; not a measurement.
{"formula": "La2Te", "space_group": "Cmcm", "property": "orbital make-up of the electronic states", "method": {"name": "r²SCAN+rVV10, with Löwdin's projections of the states", "program": "our DFT code", "known_error": "In our tests on 61 crystals, our DFT code and VASP agreed within 0.05 eV on a centre and 1 point on a share nine times in ten, but another choice of orbitals often changes a share by 10 to 60% of itself, and typically moves a centre by 0.1 eV, or by 0.3 for an early metal's d and 0.7 for a metal's p."}, "notes": ["Our DFT code projects the states on free atoms' orbitals, made orthogonal by Löwdin's method, and our own script averages over energy, so counts and shares are approximate.", "A shell's centre is the mean energy of the middle 80% of its filled states, over all its element's atoms, and its marks are the means around their 10% and 90% points. Its count includes its share of the bonds, so a formally empty shell has one too.", "Energies are from the Fermi level, and states are counted down to −12 eV, or −17 for La 5d, Te 5s and Te 5p. A shell may have gaps between its marks, so its centre is a mean and needn't be a level. Weight in a distant band can pull a mark far out, and the centre too.", "Densities of states are of both spins, and are converged to about 5%, except beside narrow peaks and in dips. Those at the Fermi level are averaged over about 0.1 eV, so beside a steep edge they take in its tail.", "The rest of the states lies in shells that aren't named, such as most elements' outer s, or in no orbital, as between the atoms. Most metals' empty p shells aren't projected on, so their neighbours' counts and shares take in part of that weight.", "The d shell of La is wide enough to take in part of the neighbours' states, so its weight in the filled states and at the Fermi level can be too high.", "The f shell of La is empty in the free atom, so its count is mixed in from other states, and its weight in the filled states and at the Fermi level depends much on the projection.", "These states are calculated without spin–orbit coupling, which would split Te 5p."], "caution": "The crystal's structure or ground state is in some doubt; see the notes after the results.", "values": {"filled_shells": {"La 5d": {"electrons_per_atom": 2.4, "centre_eV": -1.47, "lower_mark_eV": -5.6, "upper_mark_eV": -0.2}, "La 4f": {"electrons_per_atom": 0.1, "centre_eV": -1.51, "lower_mark_eV": -4.2, "upper_mark_eV": -0.1}, "Te 5s": {"electrons_per_atom": 1.5, "centre_eV": -11.93, "lower_mark_eV": -12.2, "upper_mark_eV": -11.8}, "Te 5p": {"electrons_per_atom": 4.2, "centre_eV": -3.79, "lower_mark_eV": -4.5, "upper_mark_eV": -3.0}}, "states_at_the_fermi_level_per_eV_per_atom": 0.87, "mean_states_per_eV_per_atom_in_ranges_from_the_fermi_level": {"−1.5 to 0 eV": 0.88, "−0.3 to 0 eV": 1.19, "0 to 0.3 eV": 0.63, "0 to 1.5 eV": 1.07}, "shares_at_the_fermi_level_percent": {"La 5d": 80, "La 4f": 8, "Te 5p": 3, "the rest": 9}, "states_at_the_fermi_level_per_eV_per_atom_of_its_element": {"La 5d": 1.05, "La 4f": 0.1, "Te 5s": 0.011, "Te 5p": 0.066}}, "structure": {"cell": {"a": 4.149, "b": 14.818, "c": 6.47}, "sites": [["La", "4a", 0, 0, 0], ["La", "4c", 0, 0.3046, 0.25], ["Te", "4c", 0, 0.6378, 0.25]], "relaxed_in": "r²SCAN+rVV10", "starting_structure": "a calculated one from the Alexandria database"}, "ground_state": {"method": "r²SCAN+rVV10", "program": "our DFT code", "energy_above_hull_meV_per_atom": 34, "magnetic_order": "none"}, "notes_on_the_results": {"notes": ["Within 1.5 eV of the Fermi level the density of states, per eV and atom and averaged over about 0.1 eV, is highest (2.39) at the upper end of that range. Within 1.5 eV of the Fermi level it is lowest (0.11) at the lower end of that range.", "The remaining notes are on the crystal's structure and ground state.", "The crystal lies 34 meV per atom above another structure of this formula, one from Alexandria in space group I4/mmm."]}, "run_times": {"this_property": ["Our DFT code, r²SCAN+rVV10 single point with density of states (6 atoms, 486 k-points, 2,890-point k-mesh for the density of states): 31 s on 16 vCPUs (AMD EPYC)."]}}